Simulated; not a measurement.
{"series": "dissociative adsorption, as the site's atoms change (reaction: SiHCl₃(g) → SiHCl₂* + Cl*; crystal: Si; face: (001)-2×1; cover of the other sites: H; site: neighbouring atoms of two dimers in one row)", "what_changes": "the site's atoms", "about": "These values are gathered from the members' own records, and the series may have further members that aren't given here. A pair of members is compared in the methods that have both. The methods disagree on it if two put it in opposite orders, each by more than any stated margin, and it's otherwise too close to tell if one is within that margin. Signs are counted likewise. A percentage is null where the mean size is within the margin. Agreement between methods doesn't show that they're right.", "quantities": [{"quantity": "the barrier from the lowest earlier minimum on the surface to the saddle, in eV", "methods_and_checks": ["Plane-wave PAW DFT on slabs in the DFT code, with no zero-point terms. A learned potential proposed the structures, r²SCAN+rVV10 converged them, and any other method is a single point on those. This sort of step missed our check against measurements. Against 3 measured activation energies of hydrides' and HCl's sticking on Si(001) and Ge(001), with zero-point terms added and the lowest of our mechanisms for each, r²SCAN+rVV10 was off by 0.33 eV on average (98% of their mean size), and too low in each. On the same structures the error was 0.26 eV (77%) in HSE06-D3(BJ), 0.21 eV (62%) in rev-vdW-DF2, 0.19 eV (57%) in RPBE. An apparent activation energy of sticking is only a rough measure of the saddle's energy from the gas. RPBE has no dispersion term, so can put a state that dispersion binds, as it does a large adsorbed molecule, far too high. The methods' agreement is therefore also counted without it."], "members": [{"member": "at neighbouring atoms of two dimers in one row (bare Ge and bare Ge)", "r²SCAN+rVV10": 0.3, "HSE06-D3(BJ)": 0.28, "rev-vdW-DF2": 0.15, "RPBE": 0.28}, {"member": "at neighbouring atoms of two dimers in one row (bare Si and bare Ge)", "r²SCAN+rVV10": 0.27, "HSE06-D3(BJ)": 0.24, "rev-vdW-DF2": 0.09, "RPBE": 0.2}, {"member": "at neighbouring atoms of two dimers in one row (bare Si and bare Si)", "r²SCAN+rVV10": 0.38, "HSE06-D3(BJ)": 0.36, "rev-vdW-DF2": 0.16, "RPBE": 0.29}], "agreement": {"margin": 0.03, "all methods but RPBE": {"on_each_member's_sign": {"agree": 3, "disagree": 0}, "on_each_pair's_order": {"agree": 1, "disagree": 0, "too_close_to_tell": 2}}, "all methods": {"on_each_member's_sign": {"agree": 3, "disagree": 0}, "on_each_pair's_order": {"agree": 1, "disagree": 0, "too_close_to_tell": 2}}, "HSE06-D3(BJ) against r²SCAN+rVV10": {"on_each_member's_sign": {"agree": 3, "disagree": 0}, "on_each_pair's_order": {"agree": 2, "disagree": 0, "too_close_to_tell": 1}, "mean_difference": -0.0233, "mean_absolute_difference_as_percent_of_the_mean_size": 7.4, "mean_absolute_difference_in_changes_between_members_as_percent_of_their_mean_size": 9.1}, "rev-vdW-DF2 against r²SCAN+rVV10": {"on_each_member's_sign": {"agree": 3, "disagree": 0}, "on_each_pair's_order": {"agree": 1, "disagree": 0, "too_close_to_tell": 2}, "mean_difference": -0.183, "mean_absolute_difference_as_percent_of_the_mean_size": 57.9, "mean_absolute_difference_in_changes_between_members_as_percent_of_their_mean_size": 63.6}, "RPBE against r²SCAN+rVV10": {"on_each_member's_sign": {"agree": 3, "disagree": 0}, "on_each_pair's_order": {"agree": 1, "disagree": 0, "too_close_to_tell": 2}, "mean_difference": -0.06, "mean_absolute_difference_as_percent_of_the_mean_size": 18.9, "mean_absolute_difference_in_changes_between_members_as_percent_of_their_mean_size": 63.6}}}, {"quantity": "the largest rise on the whole way from the reactants to the products, any desorption included, in eV", "methods_and_checks": ["Plane-wave PAW DFT on slabs in the DFT code, with no zero-point terms. A learned potential proposed the structures, r²SCAN+rVV10 converged them, and any other method is a single point on those. This sort of step missed our check against measurements. Against 3 measured activation energies of hydrides' and HCl's sticking on Si(001) and Ge(001), with zero-point terms added and the lowest of our mechanisms for each, r²SCAN+rVV10 was off by 0.33 eV on average (98% of their mean size), and too low in each. On the same structures the error was 0.26 eV (77%) in HSE06-D3(BJ), 0.21 eV (62%) in rev-vdW-DF2, 0.19 eV (57%) in RPBE. An apparent activation energy of sticking is only a rough measure of the saddle's energy from the gas. RPBE has no dispersion term, so can put a state that dispersion binds, as it does a large adsorbed molecule, far too high. The methods' agreement is therefore also counted without it."], "members": [{"member": "at neighbouring atoms of two dimers in one row (bare Ge and bare Ge)", "r²SCAN+rVV10": 0.3, "HSE06-D3(BJ)": 0.28, "rev-vdW-DF2": 0.15, "RPBE": 0.53}, {"member": "at neighbouring atoms of two dimers in one row (bare Si and bare Ge)", "r²SCAN+rVV10": 0.27, "HSE06-D3(BJ)": 0.24, "rev-vdW-DF2": 0.09, "RPBE": 0.45}, {"member": "at neighbouring atoms of two dimers in one row (bare Si and bare Si)", "r²SCAN+rVV10": 0.38, "HSE06-D3(BJ)": 0.36, "rev-vdW-DF2": 0.16, "RPBE": 0.54}], "agreement": {"margin": 0.03, "all methods but RPBE": {"on_each_member's_sign": {"agree": 3, "disagree": 0}, "on_each_pair's_order": {"agree": 1, "disagree": 0, "too_close_to_tell": 2}}, "all methods": {"on_each_member's_sign": {"agree": 3, "disagree": 0}, "on_each_pair's_order": {"agree": 1, "disagree": 0, "too_close_to_tell": 2}}, "HSE06-D3(BJ) against r²SCAN+rVV10": {"on_each_member's_sign": {"agree": 3, "disagree": 0}, "on_each_pair's_order": {"agree": 2, "disagree": 0, "too_close_to_tell": 1}, "mean_difference": -0.0233, "mean_absolute_difference_as_percent_of_the_mean_size": 7.4, "mean_absolute_difference_in_changes_between_members_as_percent_of_their_mean_size": 9.1}, "rev-vdW-DF2 against r²SCAN+rVV10": {"on_each_member's_sign": {"agree": 3, "disagree": 0}, "on_each_pair's_order": {"agree": 1, "disagree": 0, "too_close_to_tell": 2}, "mean_difference": -0.183, "mean_absolute_difference_as_percent_of_the_mean_size": 57.9, "mean_absolute_difference_in_changes_between_members_as_percent_of_their_mean_size": 63.6}, "RPBE against r²SCAN+rVV10": {"on_each_member's_sign": {"agree": 3, "disagree": 0}, "on_each_pair's_order": {"agree": 1, "disagree": 0, "too_close_to_tell": 2}, "mean_difference": 0.19, "mean_absolute_difference_as_percent_of_the_mean_size": 60.0, "mean_absolute_difference_in_changes_between_members_as_percent_of_their_mean_size": 63.6}}}, {"quantity": "the saddle's energy from the gas, in eV", "methods_and_checks": ["Plane-wave PAW DFT on slabs in the DFT code, with no zero-point terms. A learned potential proposed the structures, r²SCAN+rVV10 converged them, and any other method is a single point on those. This sort of step missed our check against measurements. Against 3 measured activation energies of hydrides' and HCl's sticking on Si(001) and Ge(001), with zero-point terms added and the lowest of our mechanisms for each, r²SCAN+rVV10 was off by 0.33 eV on average (98% of their mean size), and too low in each. On the same structures the error was 0.26 eV (77%) in HSE06-D3(BJ), 0.21 eV (62%) in rev-vdW-DF2, 0.19 eV (57%) in RPBE. An apparent activation energy of sticking is only a rough measure of the saddle's energy from the gas. RPBE has no dispersion term, so can put a state that dispersion binds, as it does a large adsorbed molecule, far too high. The methods' agreement is therefore also counted without it."], "members": [{"member": "at neighbouring atoms of two dimers in one row (bare Ge and bare Ge)", "r²SCAN+rVV10": -0.09, "HSE06-D3(BJ)": -0.3, "rev-vdW-DF2": -0.26, "RPBE": 0.53}, {"member": "at neighbouring atoms of two dimers in one row (bare Si and bare Ge)", "r²SCAN+rVV10": -0.13, "HSE06-D3(BJ)": -0.35, "rev-vdW-DF2": -0.33, "RPBE": 0.45}, {"member": "at neighbouring atoms of two dimers in one row (bare Si and bare Si)", "r²SCAN+rVV10": -0.01, "HSE06-D3(BJ)": -0.23, "rev-vdW-DF2": -0.26, "RPBE": 0.54}], "agreement": {"margin": 0.03, "all methods but RPBE": {"on_each_member's_sign": {"agree": 2, "disagree": 0, "too_close_to_tell": 1}, "on_each_pair's_order": {"agree": 2, "disagree": 0, "too_close_to_tell": 1}}, "all methods": {"on_each_member's_sign": {"agree": 0, "disagree": 3}, "on_each_pair's_order": {"agree": 2, "disagree": 0, "too_close_to_tell": 1}}, "HSE06-D3(BJ) against r²SCAN+rVV10": {"on_each_member's_sign": {"agree": 2, "disagree": 0, "too_close_to_tell": 1}, "on_each_pair's_order": {"agree": 3, "disagree": 0}, "mean_difference": -0.217, "mean_absolute_difference_as_percent_of_the_mean_size": 282.6, "mean_absolute_difference_in_changes_between_members_as_percent_of_their_mean_size": 8.3}, "rev-vdW-DF2 against r²SCAN+rVV10": {"on_each_member's_sign": {"agree": 2, "disagree": 0, "too_close_to_tell": 1}, "on_each_pair's_order": {"agree": 2, "disagree": 0, "too_close_to_tell": 1}, "mean_difference": -0.207, "mean_absolute_difference_as_percent_of_the_mean_size": 269.6, "mean_absolute_difference_in_changes_between_members_as_percent_of_their_mean_size": 66.7}, "RPBE against r²SCAN+rVV10": {"on_each_member's_sign": {"agree": 0, "disagree": 2, "too_close_to_tell": 1}, "on_each_pair's_order": {"agree": 2, "disagree": 0, "too_close_to_tell": 1}, "mean_difference": 0.583, "mean_absolute_difference_as_percent_of_the_mean_size": 760.9, "mean_absolute_difference_in_changes_between_members_as_percent_of_their_mean_size": 58.3}}}, {"quantity": "the adsorption energy, in eV", "methods_and_checks": ["Plane-wave PAW DFT on slabs in the DFT code, with no zero-point terms. A learned potential proposed the structures, r²SCAN+rVV10 converged them, and any other method is a single point on those. This sort of step missed our check against measurements. Against 3 measured activation energies of hydrides' and HCl's sticking on Si(001) and Ge(001), with zero-point terms added and the lowest of our mechanisms for each, r²SCAN+rVV10 was off by 0.33 eV on average (98% of their mean size), and too low in each. On the same structures the error was 0.26 eV (77%) in HSE06-D3(BJ), 0.21 eV (62%) in rev-vdW-DF2, 0.19 eV (57%) in RPBE. An apparent activation energy of sticking is only a rough measure of the saddle's energy from the gas. RPBE has no dispersion term, so can put a state that dispersion binds, as it does a large adsorbed molecule, far too high. The methods' agreement is therefore also counted without it."], "members": [{"member": "at neighbouring atoms of two dimers in one row (bare Ge and bare Ge)", "r²SCAN+rVV10": -0.4, "HSE06-D3(BJ)": -0.57, "rev-vdW-DF2": -0.41, "RPBE": 0.25}, {"member": "at neighbouring atoms of two dimers in one row (bare Si and bare Ge)", "r²SCAN+rVV10": -0.4, "HSE06-D3(BJ)": -0.59, "rev-vdW-DF2": -0.42, "RPBE": 0.25}, {"member": "at neighbouring atoms of two dimers in one row (bare Si and bare Si)", "r²SCAN+rVV10": -0.39, "HSE06-D3(BJ)": -0.59, "rev-vdW-DF2": -0.42, "RPBE": 0.24}], "agreement": {"margin": 0.03, "all methods but RPBE": {"on_each_member's_sign": {"agree": 3, "disagree": 0}, "on_each_pair's_order": {"agree": 0, "disagree": 0, "too_close_to_tell": 3}}, "all methods": {"on_each_member's_sign": {"agree": 0, "disagree": 3}, "on_each_pair's_order": {"agree": 0, "disagree": 0, "too_close_to_tell": 3}}, "HSE06-D3(BJ) against r²SCAN+rVV10": {"on_each_member's_sign": {"agree": 3, "disagree": 0}, "on_each_pair's_order": {"agree": 0, "disagree": 0, "too_close_to_tell": 3}, "mean_difference": -0.187, "mean_absolute_difference_as_percent_of_the_mean_size": 47.1, "mean_absolute_difference_in_changes_between_members_as_percent_of_their_mean_size": null}, "rev-vdW-DF2 against r²SCAN+rVV10": {"on_each_member's_sign": {"agree": 3, "disagree": 0}, "on_each_pair's_order": {"agree": 0, "disagree": 0, "too_close_to_tell": 3}, "mean_difference": -0.02, "mean_absolute_difference_as_percent_of_the_mean_size": 5.0, "mean_absolute_difference_in_changes_between_members_as_percent_of_their_mean_size": null}, "RPBE against r²SCAN+rVV10": {"on_each_member's_sign": {"agree": 0, "disagree": 3}, "on_each_pair's_order": {"agree": 0, "disagree": 0, "too_close_to_tell": 3}, "mean_difference": 0.643, "mean_absolute_difference_as_percent_of_the_mean_size": 162.2, "mean_absolute_difference_in_changes_between_members_as_percent_of_their_mean_size": null}}}, {"quantity": "the reaction energy, in eV", "methods_and_checks": ["Plane-wave PAW DFT on slabs in the DFT code, with no zero-point terms. A learned potential proposed the structures, r²SCAN+rVV10 converged them, and any other method is a single point on those. This sort of step missed our check against measurements. Against 3 measured activation energies of hydrides' and HCl's sticking on Si(001) and Ge(001), with zero-point terms added and the lowest of our mechanisms for each, r²SCAN+rVV10 was off by 0.33 eV on average (98% of their mean size), and too low in each. On the same structures the error was 0.26 eV (77%) in HSE06-D3(BJ), 0.21 eV (62%) in rev-vdW-DF2, 0.19 eV (57%) in RPBE. An apparent activation energy of sticking is only a rough measure of the saddle's energy from the gas. RPBE has no dispersion term, so can put a state that dispersion binds, as it does a large adsorbed molecule, far too high. The methods' agreement is therefore also counted without it."], "members": [{"member": "at neighbouring atoms of two dimers in one row (bare Ge and bare Ge)", "r²SCAN+rVV10": -1.92, "HSE06-D3(BJ)": -2.2, "rev-vdW-DF2": -1.87, "RPBE": -1.12}, {"member": "at neighbouring atoms of two dimers in one row (bare Si and bare Ge)", "r²SCAN+rVV10": -2.4, "HSE06-D3(BJ)": -2.67, "rev-vdW-DF2": -2.38, "RPBE": -1.59}, {"member": "at neighbouring atoms of two dimers in one row (bare Si and bare Si)", "r²SCAN+rVV10": -2.54, "HSE06-D3(BJ)": -2.81, "rev-vdW-DF2": -2.59, "RPBE": -1.81}], "agreement": {"margin": 0.03, "all methods but RPBE": {"on_each_member's_sign": {"agree": 3, "disagree": 0}, "on_each_pair's_order": {"agree": 3, "disagree": 0}}, "all methods": {"on_each_member's_sign": {"agree": 3, "disagree": 0}, "on_each_pair's_order": {"agree": 3, "disagree": 0}}, "HSE06-D3(BJ) against r²SCAN+rVV10": {"on_each_member's_sign": {"agree": 3, "disagree": 0}, "on_each_pair's_order": {"agree": 3, "disagree": 0}, "mean_difference": -0.273, "mean_absolute_difference_as_percent_of_the_mean_size": 12.0, "mean_absolute_difference_in_changes_between_members_as_percent_of_their_mean_size": 1.6}, "rev-vdW-DF2 against r²SCAN+rVV10": {"on_each_member's_sign": {"agree": 3, "disagree": 0}, "on_each_pair's_order": {"agree": 3, "disagree": 0}, "mean_difference": 0.00667, "mean_absolute_difference_as_percent_of_the_mean_size": 1.7, "mean_absolute_difference_in_changes_between_members_as_percent_of_their_mean_size": 16.1}, "RPBE against r²SCAN+rVV10": {"on_each_member's_sign": {"agree": 3, "disagree": 0}, "on_each_pair's_order": {"agree": 3, "disagree": 0}, "mean_difference": 0.78, "mean_absolute_difference_as_percent_of_the_mean_size": 34.1, "mean_absolute_difference_in_changes_between_members_as_percent_of_their_mean_size": 12.9}}}]}